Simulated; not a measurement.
{"formula": "Rh3Pt3Zn2", "space_group": "Pmmm", "property": "plasma frequency and Fermi velocity", "method": {"name": "r²SCAN", "program": "The DFT code and BoltzTraP2 26.3.1", "known_error": "In our tests on 28 metals, its plasma frequencies missed the measured ones by 13% in the median and were mostly too high, most of all in the magnets Fe and FeSn, at 1.7 and 2.6 times the measured."}, "notes": ["BoltzTraP2 interpolated the bands from 5508 irreducible k-points. The sums over the Fermi surface are at 300 K, without spin–orbit coupling. The plasma frequency is Drude's, unscreened. All electrons are taken to have one mean free path λ, which isn't calculated. Correlations that make electrons heavier are left out."], "values": {"plasma_frequency_eV": 5.45, "rms_fermi_velocity_1e5_m_per_s": 4.89, "resistivity_times_mean_free_path_1e-16_ohm_m2": 9.03, "lowest_plasma_frequency_eV": 4.91, "highest_plasma_frequency_eV": 5.75, "resistivity_times_mean_free_path_along_best_axis_1e-16_ohm_m2": 8.3, "resistivity_times_mean_free_path_along_worst_axis_1e-16_ohm_m2": 10.8}, "structure": {"cell": {"a": 3.803, "b": 3.836, "c": 7.798}, "sites": [["Rh", "1a", 0, 0, 0], ["Rh", "2r", 0, 0.5, 0.2466], ["Pt", "1c", 0, 0, 0.5], ["Pt", "1f", 0.5, 0.5, 0], ["Pt", "1h", 0.5, 0.5, 0.5], ["Zn", "2s", 0.5, 0, 0.2472]], "relaxed_in": "r²SCAN", "starting_structure": "a calculated one from the Alexandria database"}, "ground_state": {"method": "r²SCAN", "program": "dft", "energy_above_hull_meV_per_atom": 59, "magnetic_order": "none"}, "notes_on_the_results": {"notes": ["The plasma frequency is 5.75 eV along a, 5.67 along b and 4.91 along c, with a root mean square of 5.45. On their own k-mesh, these sums have 0.68 states per eV and atom at the Fermi level.", "The resistivity times λ is 8.30 × 10⁻¹⁶ Ω m² along a, 8.41 along b and 10.8 along c, with a harmonic mean of 9.03."]}, "run_times": {"this_property": ["r²SCAN single point with band energies (8 atoms, 384 k-points, bands at 125 k-points): 20 s on 4 vCPUs (AMD EPYC).", "r²SCAN single point with band energies, 13 runs (8 atoms, 384 k-points): from 10 s (bands at 304 k-points) to 18 s (bands at 1,101 k-points) on 16 vCPUs, summing to 3.1 min.", "BoltzTraP2, band interpolation and Boltzmann transport, 4 runs (8 atoms, 8 bands): from 6 s (125 irreducible k-points) to 27 s (2,028 irreducible k-points) on 4 vCPUs (AMD EPYC), summing to 50 s.", "BoltzTraP2, band interpolation and Boltzmann transport (8 atoms, 8 bands, 5,508 irreducible k-points): 2.1 min on 32 vCPUs (AMD EPYC).", "Together these used 2.0 vCPU-hours."]}}